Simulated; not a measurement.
{"formula": "Sc5Ag3", "space_group": "P4/mmm", "property": "relaxed structure and formation energy", "method": {"name": "r²SCAN", "program": "dft", "known_error": "On alloys and other crystals with few anions or none in our tests, it missed measured formation enthalpies by 0.05 eV per atom and volumes by 1.5% on average. Its competing phases and elements may have used any of our builds. Put on one zero, their energies agreed within 0.13 meV per atom in nine of ten, but about one magnetic run in fifty ended in another state."}, "notes": ["A learned potential took the relaxation's first steps, and DFT finished it. No distortion of lower symmetry was looked for, except any that an order of spins or orbitals brings, so the crystal may be unstable against one.", "The hull is built from a list of measured and predicted phases of these elements, in the same method. Most of those were relaxed by a learned potential and then loosely by DFT, which in a few left the potential's cell as it was.", "In our tests the cohesive energies of 22 transition metals missed by 0.4 eV per atom on average, and a compound carries its elements' errors in proportion.", "The states at the Fermi level are averaged over about 0.1 eV.", "A label such as Sc1 counts that element's sites, in the structure's order.", "The formation energy is relative to hcp Sc (ferromagnetic in r²SCAN, unlike the real metal; the moments lower that metal by about 40 meV per Sc atom) and fcc Ag.", "Our list of phases has no other structure of this formula, so none was compared.", "r²SCAN can give a metal moments that are too large, or that the real one lacks, and can choose the wrong order."], "caution": "Some of these results are doubtful; see the notes after them.", "structure": {"cell": {"a": 3.394, "c": 14.721}, "sites": [["Sc", "1a", 0, 0, 0], ["Sc", "2g", 0, 0, 0.2342], ["Sc", "2h", 0.5, 0.5, 0.3826], ["Ag", "1b", 0, 0, 0.5], ["Ag", "2h", 0.5, 0.5, 0.1202]], "relaxed_in": "r²SCAN", "before_relaxation": {"source": "a calculated one from the Alexandria database", "space_group": "P4/mmm", "cell": {"a": 3.382, "c": 15.039}, "sites": [["Sc", "1a", 0, 0, 0], ["Sc", "2g", 0, 0, 0.2343], ["Sc", "2h", 0.5, 0.5, 0.382], ["Ag", "1b", 0, 0, 0.5], ["Ag", "2h", 0.5, 0.5, 0.117]]}}, "values": {"formation_energy_eV_per_atom": -0.188, "energy_above_hull_meV_per_atom": 25, "cohesive_energy_eV_per_atom": 3.78, "band_gap_eV": 0.0, "states_at_fermi_level_per_eV_per_atom": 0.68, "unenhanced_sommerfeld_coefficient_mJ_per_K2_per_mol_of_atoms": 1.61, "density_g_per_cm3": 5.37, "volume_Å3_per_atom": 21.2, "magnetic_order": "antiferromagnetic", "kind_of_order_is_decided_in_this_method": false, "net_moment_μB_per_formula_unit": 0.0, "dimensions_of_bonding": 3, "is_polar": false, "nearest_neighbours_Å": {"Sc–Ag": 2.93}, "neighbours": {"Sc1": "8 Ag at 2.98 Å and 6 Sc (4 at 3.39 and 2 at 3.45 Å)", "Sc2": "4 Ag at 2.93 Å and 9 Sc (4 at 3.25, 4 at 3.39 and 1 at 3.45 Å)", "Sc3": "4 Ag at 2.96 Å and 9 Sc (4 at 3.25, 4 at 3.39 and 1 at 3.46 Å)", "Ag1": "8 Sc at 2.96 Å and 4 Ag at 3.39 Å [distorted cuboctahedron]", "Ag2": "8 Sc (4 at 2.93 and 4 at 2.98 Å) and 4 Ag at 3.39 Å"}, "lowest_mixture_of_other_formulas": [{"formula": "Sc2Ag", "space_group": "Fd-3m", "share_of_atoms": 0.75, "formation_energy_eV_per_atom": -0.195, "structure_is_from": "Alexandria"}, {"formula": "ScAg", "space_group": "Pm-3m", "share_of_atoms": 0.25, "formation_energy_eV_per_atom": -0.266, "structure_is_from": "the Materials Project"}], "energy_above_that_mixture_meV_per_atom": 25}, "notes_on_the_results": {"notes": ["The magnetic order is undecided, since the lowest states are too close to rank with confidence."]}, "run_times": {"relaxation_and_ground_state": ["The learned potential PET-MAD, first guess at the structure, which DFT may not use (8 atoms): 10 s on 4 vCPUs (AMD EPYC).", "r²SCAN single point, 12 runs: from 11 s (8 atoms, 256 k-points, light settings) to 49 s (16 atoms, 128 k-points, spin-polarised, light settings) on 4 vCPUs (AMD EPYC), summing to 6.8 min.", "r²SCAN single point, 6 runs (spin-polarised): from 23 s (16 atoms, 128 k-points, light settings) to 78 s (32 atoms, 64 k-points, light settings) on 16 vCPUs (AMD EPYC), summing to 4.0 min.", "r²SCAN relaxation, 2 runs (256 k-points, spin-polarised): 18 s (8 atoms, 6 steps) and 43 s (16 atoms, 4 steps) on 16 vCPUs (AMD EPYC).", "r²SCAN single point, 2 runs (16 atoms, 128 k-points, spin-polarised, light settings): 40 s each on 16 vCPUs (AMD EPYC).", "r²SCAN single point, 3 runs (spin-polarised, light settings): from 59 s (8 atoms, 256 k-points) to 2.5 min (16 atoms, 128 k-points) on 4 vCPUs (AMD EPYC), summing to 5.8 min.", "r²SCAN single point with band energies (16 atoms, 256 k-points, bands at 100 k-points, spin-polarised): 39 s on 16 vCPUs (AMD EPYC).", "Together these used 2.7 vCPU-hours."]}}